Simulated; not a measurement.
{"series": "A free film of a compound in the phase tetragonal (P4₂/nmc) with (101) faces, 2 layers of cations thick, at its crystal's own lattice, with 4 × (O replaced by 2 F) on each face of the cell", "what_changes": "the compound", "about": "These values are gathered from the members' own records, and the series may have further members that aren't given here. A pair of members is compared in the methods that have both. The methods disagree on it if two put it in opposite orders, each by more than any stated margin, and it's otherwise too close to tell if one is within that margin. Signs are counted likewise. A percentage is null where the mean size is within the margin. Agreement between methods doesn't show that they're right.", "quantities": [{"quantity": "the film's energy over the compound's usual crystal, against free HF and H2O at 0 K, in meV per cation", "methods_and_checks": ["Single points, in VASP unless another code is named, on r²SCAN+rVV10 structures that the learned potential PET-MAD searched, at 0 K with static nuclei. One-shot HSE06 is HSE06's energy and levels on r²SCAN+rVV10's orbitals, without self-consistency. It hasn't been checked against measurements. A search with twice the effort, from another seed, found a lower form, by over 0.02 J/m², in 3 of 34 films with an ending or moved ions that keep their phase. The largest gain was 0.09 J/m², or 8% of their mean surface energy. The records give the forms so found, but a film with no such start may have missed as much."], "members": [{"member": "HfO2", "note": "It has left its phase, as it was cut.", "r²SCAN+rVV10": -759.0, "r²SCAN": -859.8, "PBEsol": -673.2, "LDA": -794.5, "one-shot HSE06": -746.8, "HSE06": -750.9}, {"member": "ZrO2", "note": "It has left its phase, as it was cut.", "r²SCAN+rVV10": -842.4, "r²SCAN": -935.1, "PBEsol": -748.9, "LDA": -865.9, "one-shot HSE06": -827.5, "HSE06": -832.9}, {"member": "Hf0.5Zr0.5O2", "note": "It has left its phase, as it was cut.", "r²SCAN+rVV10": -804.5, "r²SCAN": -901.4, "PBEsol": -714.1, "LDA": -832.8, "one-shot HSE06": -791.4, "HSE06": -796.2}], "agreement": {"margin": 3.0, "all methods": {"on_each_member's_sign": {"agree": 3, "disagree": 0}, "on_each_pair's_order": {"agree": 3, "disagree": 0}}, "r²SCAN against r²SCAN+rVV10": {"on_each_member's_sign": {"agree": 3, "disagree": 0}, "on_each_pair's_order": {"agree": 3, "disagree": 0}, "mean_difference": -96.8, "mean_absolute_difference_as_percent_of_the_mean_size": 12.1, "mean_absolute_difference_in_changes_between_members_as_percent_of_their_mean_size": 9.7}, "PBEsol against r²SCAN+rVV10": {"on_each_member's_sign": {"agree": 3, "disagree": 0}, "on_each_pair's_order": {"agree": 3, "disagree": 0}, "mean_difference": 89.9, "mean_absolute_difference_as_percent_of_the_mean_size": 11.2, "mean_absolute_difference_in_changes_between_members_as_percent_of_their_mean_size": 9.2}, "LDA against r²SCAN+rVV10": {"on_each_member's_sign": {"agree": 3, "disagree": 0}, "on_each_pair's_order": {"agree": 3, "disagree": 0}, "mean_difference": -29.1, "mean_absolute_difference_as_percent_of_the_mean_size": 3.6, "mean_absolute_difference_in_changes_between_members_as_percent_of_their_mean_size": 14.4}, "one-shot HSE06 against r²SCAN+rVV10": {"on_each_member's_sign": {"agree": 3, "disagree": 0}, "on_each_pair's_order": {"agree": 3, "disagree": 0}, "mean_difference": 13.4, "mean_absolute_difference_as_percent_of_the_mean_size": 1.7, "mean_absolute_difference_in_changes_between_members_as_percent_of_their_mean_size": 3.2}, "HSE06 against r²SCAN+rVV10": {"on_each_member's_sign": {"agree": 3, "disagree": 0}, "on_each_pair's_order": {"agree": 3, "disagree": 0}, "mean_difference": 8.63, "mean_absolute_difference_as_percent_of_the_mean_size": 1.1, "mean_absolute_difference_in_changes_between_members_as_percent_of_their_mean_size": 1.7}}}, {"quantity": "the film's gap, in eV", "methods_and_checks": ["Single points, in VASP unless another code is named, on r²SCAN+rVV10 structures that the learned potential PET-MAD searched, at 0 K with static nuclei. One-shot HSE06 is HSE06's energy and levels on r²SCAN+rVV10's orbitals, without self-consistency. The crystals' ionisation energies in HSE06, one-shot or self-consistent, against 9 from photoemission on oxides and GaN: 7% off on average (our mark is 10%), and 3 are too large in size; the changes between them are 71% off (mark 50%), and 24 of 27 go the right way. This missed our marks. A search with twice the effort, from another seed, found a lower form, by over 0.02 J/m², in 3 of 34 films with an ending or moved ions that keep their phase. The largest gain was 0.09 J/m², or 8% of their mean surface energy. The records give the forms so found, but a film with no such start may have missed as much. One-shot gaps are wider than self-consistent ones by 10% in TiO2, 32% in CeO2, and within 5% of them in our other compounds that had both."], "members": [{"member": "HfO2", "note": "It has left its phase, as it was cut.", "r²SCAN+rVV10": 5.84, "one-shot HSE06": 7.19, "HSE06": 7.09}, {"member": "ZrO2", "note": "It has left its phase, as it was cut.", "r²SCAN+rVV10": 5.28, "one-shot HSE06": 6.61, "HSE06": 6.51}, {"member": "Hf0.5Zr0.5O2", "note": "It has left its phase, as it was cut.", "r²SCAN+rVV10": 5.38, "one-shot HSE06": 6.74, "HSE06": 6.64}], "agreement": {"margin": 0.05, "all methods": {"on_each_member's_sign": {"agree": 3, "disagree": 0}, "on_each_pair's_order": {"agree": 3, "disagree": 0}}, "one-shot HSE06 against r²SCAN+rVV10": {"on_each_member's_sign": {"agree": 3, "disagree": 0}, "on_each_pair's_order": {"agree": 3, "disagree": 0}, "mean_difference": 1.35, "mean_absolute_difference_as_percent_of_the_mean_size": 24.5, "mean_absolute_difference_in_changes_between_members_as_percent_of_their_mean_size": 5.4}, "HSE06 against r²SCAN+rVV10": {"on_each_member's_sign": {"agree": 3, "disagree": 0}, "on_each_pair's_order": {"agree": 3, "disagree": 0}, "mean_difference": 1.25, "mean_absolute_difference_as_percent_of_the_mean_size": 22.7, "mean_absolute_difference_in_changes_between_members_as_percent_of_their_mean_size": 5.4}}}, {"quantity": "the energy of the change from the bare film, against free HF and H2O at 0 K, in eV for each (O replaced by 2 F)", "methods_and_checks": ["Single points, in VASP unless another code is named, on r²SCAN+rVV10 structures that the learned potential PET-MAD searched, at 0 K with static nuclei. One-shot HSE06 is HSE06's energy and levels on r²SCAN+rVV10's orbitals, without self-consistency. It hasn't been checked against measurements. A search with twice the effort, from another seed, found a lower form, by over 0.02 J/m², in 3 of 34 films with an ending or moved ions that keep their phase. The largest gain was 0.09 J/m², or 8% of their mean surface energy. The records give the forms so found, but a film with no such start may have missed as much."], "members": [{"member": "HfO2", "note": "It has left its phase, as it was cut.", "r²SCAN+rVV10": -1.918, "r²SCAN": -1.878, "PBEsol": -1.63, "LDA": -1.895, "one-shot HSE06": -1.698, "HSE06": -1.699}, {"member": "ZrO2", "note": "It has left its phase, as it was cut.", "r²SCAN+rVV10": -1.892, "r²SCAN": -1.853, "PBEsol": -1.636, "LDA": -1.888, "one-shot HSE06": -1.71, "HSE06": -1.713}, {"member": "Hf0.5Zr0.5O2", "note": "It has left its phase, as it was cut.", "r²SCAN+rVV10": -1.908, "r²SCAN": -1.869, "PBEsol": -1.636, "LDA": -1.893, "one-shot HSE06": -1.707, "HSE06": -1.709}], "agreement": {"margin": 0.03, "all methods": {"on_each_member's_sign": {"agree": 3, "disagree": 0}, "on_each_pair's_order": {"agree": 0, "disagree": 0, "too_close_to_tell": 3}}, "r²SCAN against r²SCAN+rVV10": {"on_each_member's_sign": {"agree": 3, "disagree": 0}, "on_each_pair's_order": {"agree": 0, "disagree": 0, "too_close_to_tell": 3}, "mean_difference": 0.0393, "mean_absolute_difference_as_percent_of_the_mean_size": 2.1, "mean_absolute_difference_in_changes_between_members_as_percent_of_their_mean_size": null}, "PBEsol against r²SCAN+rVV10": {"on_each_member's_sign": {"agree": 3, "disagree": 0}, "on_each_pair's_order": {"agree": 0, "disagree": 0, "too_close_to_tell": 3}, "mean_difference": 0.272, "mean_absolute_difference_as_percent_of_the_mean_size": 14.3, "mean_absolute_difference_in_changes_between_members_as_percent_of_their_mean_size": null}, "LDA against r²SCAN+rVV10": {"on_each_member's_sign": {"agree": 3, "disagree": 0}, "on_each_pair's_order": {"agree": 0, "disagree": 0, "too_close_to_tell": 3}, "mean_difference": 0.014, "mean_absolute_difference_as_percent_of_the_mean_size": 0.7, "mean_absolute_difference_in_changes_between_members_as_percent_of_their_mean_size": null}, "one-shot HSE06 against r²SCAN+rVV10": {"on_each_member's_sign": {"agree": 3, "disagree": 0}, "on_each_pair's_order": {"agree": 0, "disagree": 0, "too_close_to_tell": 3}, "mean_difference": 0.201, "mean_absolute_difference_as_percent_of_the_mean_size": 10.5, "mean_absolute_difference_in_changes_between_members_as_percent_of_their_mean_size": null}, "HSE06 against r²SCAN+rVV10": {"on_each_member's_sign": {"agree": 3, "disagree": 0}, "on_each_pair's_order": {"agree": 0, "disagree": 0, "too_close_to_tell": 3}, "mean_difference": 0.199, "mean_absolute_difference_as_percent_of_the_mean_size": 10.4, "mean_absolute_difference_in_changes_between_members_as_percent_of_their_mean_size": null}}}]}